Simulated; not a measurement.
{"formula": "YbIr3B2", "space_group": "P6/mmm", "property": "plasma frequency and Fermi velocity", "method": {"name": "r²SCAN", "program": "The DFT code and BoltzTraP2 26.3.1", "known_error": "In our tests on 28 metals, its plasma frequencies missed the measured ones by 13% in the median and were mostly too high, most of all in the magnets Fe and FeSn, at 1.7 and 2.6 times the measured."}, "notes": ["BoltzTraP2 interpolated the bands from 10710 irreducible k-points. The sums over the Fermi surface are at 300 K, without spin–orbit coupling. The plasma frequency is Drude's, unscreened. All electrons are taken to have one mean free path λ, which isn't calculated. Correlations that make electrons heavier are left out.", "These are the figures of the magnetic order that is given, and can change much with that order.", "The remaining notes are on the crystal's structure and ground state.", "r²SCAN binds trivalent Yb too weakly, by about 0.6 eV for each Yb atom beyond its usual error, and divalent YbCl₂ by 0.4, in our tests against measurement. It also puts Yb's filled 4f levels too high, which narrows the gap of a compound of divalent Yb or closes it."], "caution": "The crystal's structure or ground state is in some doubt; see the notes after the results.", "structure": {"cell": {"a": 5.589, "c": 2.934}, "sites": [["Yb", "1a", 0, 0, 0], ["Ir", "3g", 0.5, 0, 0.5], ["B", "2c", "1/3", "2/3", 0]], "relaxed_in": "r²SCAN", "starting_structure": "a calculated one from the Materials Project"}, "values": {"plasma_frequency_eV": 3.06, "rms_fermi_velocity_1e5_m_per_s": 2.29, "resistivity_times_mean_free_path_1e-16_ohm_m2": 20.3, "lowest_plasma_frequency_eV": 3.03, "highest_plasma_frequency_eV": 3.07, "resistivity_times_mean_free_path_along_best_axis_1e-16_ohm_m2": 17.1, "resistivity_times_mean_free_path_along_worst_axis_1e-16_ohm_m2": 22.5}, "ground_state": {"method": "r²SCAN", "program": "dft", "energy_above_hull_meV_per_atom": 0, "magnetic_order": "antiferromagnetic", "kind_of_order_is_decided_in_this_method": false}, "notes_on_the_results": {"notes": ["The plasma frequency is 3.07 eV in the ab plane and 3.03 along c, with a root mean square of 3.06. On their own k-mesh, these sums have 0.90 states per eV and atom at the Fermi level.", "The resistivity times λ is 22.5 × 10⁻¹⁶ Ω m² in the ab plane and 17.1 along c, with a harmonic mean of 20.3.", "The remaining notes are on the crystal's structure and ground state.", "The magnetic order is undecided, since the lowest states are too close to rank with confidence. DFT often gives a metal weak moments that the real one lacks, so this one's may not be real.", "Spin–orbit coupling takes the ground state's density of states at the Fermi level from 0.76 to 1.31 per eV per atom. So large a change may come from a sharp peak, and is then unreliable."]}, "run_times": {"this_property": ["r²SCAN single point with band energies, 39 runs (12 atoms, 850 k-points, spin-polarised): from 1.8 min (bands at 503 k-points) to 2.7 min (bands at 564 k-points) on 16 vCPUs (AMD EPYC), summing to 84 min.", "BoltzTraP2, band interpolation and Boltzmann transport, 4 runs (12 atoms, 24 bands): from 8 s (92 irreducible k-points) to 25 s (1,485 irreducible k-points) on 4 vCPUs (Intel Xeon), summing to 55 s.", "BoltzTraP2, band interpolation and Boltzmann transport, 2 runs (12 atoms, 24 bands): 73 s (4,025 irreducible k-points) and 8.2 min (10,710 irreducible k-points) on 32 vCPUs.", "Together these used 27 vCPU-hours."]}}